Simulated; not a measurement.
{"formula": "CsAgHfSe3", "space_group": "P2_1/m", "property": "effective masses", "method": {"name": "r²SCAN+rVV10 without spin–orbit coupling or phonons, as the bare bands' conductivity masses, averaged over each edge's carriers at 300 K", "program": "The DFT code and BoltzTraP2 26.3.1", "known_error": "In our tests against HSE06 with spin–orbit coupling, r²SCAN's mean masses were 8% off for the electrons of 12 semiconductors and 13% off for the holes of nine, which were mostly too light."}, "notes": ["A carrier's mass is the harmonic mean over directions.", "The distance to the next band is the least at one k-point, among the states within 0.1 eV of the edge.", "Coordinates of k are in the reciprocal axes of the conventional cell.", "The remaining notes are on the crystal's structure and ground state.", "r²SCAN+rVV10 puts Cu's and Ag's filled d levels too high, so such a compound's gap is typically 0.6 to 1.1 eV too narrow, and can close."], "structure": {"cell": {"a": 8.996, "b": 3.972, "c": 10.256, "beta": 113.09}, "sites": [["Cs", "2e", 0.2446, 0.25, 0.2743], ["Ag", "2e", 0.0696, 0.25, 0.6046], ["Hf", "2e", 0.6866, 0.25, 0.1564], ["Se", "2e", 0.1245, 0.25, 0.8739], ["Se", "2e", 0.5297, 0.25, 0.8683], ["Se", "2e", 0.7449, 0.25, 0.4271]], "relaxed_in": "r²SCAN+rVV10", "starting_structure": "a calculated one, made by putting other elements into a structure from the Materials Project or the Crystallography Open Database and relaxing it with the learned potential PET-OMat"}, "values": {"electron_mass_mₑ": 0.77, "electron_masses_by_direction_mₑ": {"along b": 0.32, "at 10° from a": 1.7, "at 10° from the normal to the ab plane": 6.7}, "electron_density_of_states_mass_mₑ": 1.3, "effective_density_of_conduction_states_at_300_K_per_cm3": 3.7e+19, "conduction_bottom_at": "zone-boundary point k = (0, 0, 0.5)", "distance_to_the_next_conduction_band_eV": 0.22, "hole_mass_mₑ": 0.73, "hole_masses_by_direction_mₑ": {"along b": 0.32, "along [101]": 1.0, "at 8° from [10−1]": 23}, "hole_density_of_states_mass_mₑ": 1.4, "effective_density_of_valence_states_at_300_K_per_cm3": 4e+19, "valence_top_at": "Γ", "distance_to_the_next_valence_band_eV": 0.31}, "ground_state": {"method": "r²SCAN+rVV10", "program": "dft", "energy_above_hull_meV_per_atom": 0, "magnetic_order": "none"}, "run_times": {"this_property": ["r²SCAN+rVV10 single point with band energies, 6 runs (12 atoms, 72 k-points): from 15 s (bands at 52 k-points) to 41 s (bands at 320 k-points) on 16 vCPUs (Intel Xeon), summing to 3.0 min.", "BoltzTraP2, band interpolation and Boltzmann transport (12 atoms, 4 bands, 674 irreducible k-points): 19 s on 4 vCPUs (AMD EPYC).", "Together these used 49 vCPU-minutes."]}}